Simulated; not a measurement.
{"formula": "Ca2RhPtZn", "space_group": "Imm2", "property": "surface energy and work function", "of": {"face": "(1 1 0)", "terminations": ["Zn, with Ca at 0.75 Å beneath it as cut", "Ca, with RhPt at 1.11 Å beneath it as cut"]}, "method": {"name": "r²SCAN on a slab", "program": "dft", "known_error": "In our r²SCAN tests, work functions were 0.2 eV too low on average and up to 0.7 (37 faces of 16 crystals), and five elements' mean surface energies within 21% of measurement; compounds' are untested."}, "notes": ["The surface stress is rough: in our test on one face of a metal, it went from 0.8 to 1.9 N/m with the mesh and the thickness.", "The cut breaks 14.6 Ca–Zn (3.31 to 3.39 Å), 10.9 Ca–Ca (3.49 to 3.63 Å), 7.3 Ca–Pt (3.02 Å), 7.3 Ca–Rh (3.02 Å), 3.6 Pt–Zn (2.59 Å) and 3.6 Rh–Zn (2.52 Å) bonds per nm², for the two new faces together.", "The slab's two sides differ, so its energy and stress are their means, and any pair of numbers is in the order of the terminations.", "The slab is bare and stoichiometric. A learned potential (PET-OMat) chose its cut and starting positions, from which r²SCAN relaxed it, with its middle held. A reconstruction may have been missed, and no other thickness was tried.", "The values leave out spin–orbit coupling."], "structure": {"cell": {"a": 4.125, "b": 8.666, "c": 5.723}, "sites": [["Ca", "4d", 0, 0.2987, 0], ["Rh", "2a", 0, 0, 0.2629], ["Pt", "2a", 0, 0, 0.7347], ["Zn", "2b", 0, 0.5, 0.5088]], "relaxed_in": "r²SCAN", "starting_structure": "a calculated one from the Open Quantum Materials Database", "slab": {"atoms": 20, "thickness_A": 14.9, "surface_cell": {"a": 5.59, "b": 5.59, "gamma": 118.4}}}, "values": {"mean_surface_energy_J_per_m2": 1.13, "work_function_eV": [3.44, 2.47], "mean_tensile_surface_stress_averaged_over_directions_N_per_m": 1.7, "outer_atoms_move_out_from_slab_middle_A": [{"Zn": -0.19}, {"Ca": -0.05}]}, "ground_state": {"method": "r²SCAN", "program": "dft", "energy_above_hull_meV_per_atom": 0, "magnetic_order": "none"}, "notes_on_the_results": {"notes": ["Another cut of this face gives 1.12 J/m²."]}, "run_times": {"this_property": ["The learned potential PET-OMat, first guess at the structure, which DFT may not use (5 atoms): 8 s on 4 vCPUs (AMD EPYC).", "The learned potential PET-OMat, screening and relaxations of candidate slabs, 3 runs (at most 112 atoms): from 25 s (1 face) to 2.7 min (12 faces) on 16 vCPUs (AMD EPYC), summing to 4.0 min.", "r²SCAN relaxation in a fixed cell, 5 runs (cell with vacuum, 4 steps): from 30 s (20 atoms, 63 k-points) to 2.2 min (30 atoms, 36 k-points) on 16 vCPUs (Intel Xeon), summing to 5.9 min.", "r²SCAN single point, 8 runs: from 21 s (5 atoms, 14×14×14 k-mesh) to 3.3 min (40 atoms, 60 k-points, cell with vacuum) on 16 vCPUs (Intel Xeon), summing to 12 min.", "r²SCAN single point, 2 runs (5 atoms): 66 s (1,800 k-points) and 1.9 min (2,100 k-points) on 4 vCPUs (Intel Xeon).", "Together these used 6.0 vCPU-hours.", "These runs were for 5 cuts of its faces together."]}}